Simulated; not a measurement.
{"formula": "Na8PbSi6O18", "space_group": "R-3m", "property": "electric field gradients and quadrupole couplings", "method": {"name": "r²SCAN", "program": "dft", "known_error": "In our tests on 74 crystals, 83 quadrupole couplings of various elements lay typically 10% from the measured ones, and within 25% four times in five, though small ones can be far off."}, "notes": ["The gradients are for atoms at rest. Vzz is the tensor's principal value of largest size. A coupling is the size of eQVzz/h, for the isotope's tabulated quadrupole moment Q (Stone, IAEA, INDC(NDS)-0833, 2021). A site's number counts its element's sites in the structure's order.", "Spin–orbit coupling is left out, which can move the gradients at and beside Pb. In our tests it moved some heavy elements' by next to nothing, and Bi's in Bi₂Se₃ by over half.", "We haven't compared a gradient at Pb with measurement, so the known error doesn't cover it.", "The remaining notes are on the crystal's structure and ground state.", "The gap in r²SCAN is typically 20 to 30% too narrow, by our tests."], "structure": {"cell": {"a": 10.294, "c": 13.294}, "sites": [["Na", "6c", 0, 0, 0.2464], ["Na", "9d", 0.5, 0, 0.5], ["Na", "9e", 0.5, 0, 0], ["Pb", "3a", 0, 0, 0], ["Si", "18h", 0.1514, 0.8486, 0.5679], ["O", "18g", 0.2547, 0, 0.5], ["O", "18h", 0.0911, 0.9089, 0.1058], ["O", "18h", 0.1141, 0.8859, 0.6755]], "relaxed_in": "r²SCAN", "starting_structure": "a guess, made by putting other elements into another crystal's structure, and relaxing or resizing it with learned potentials"}, "values": {"sites": {"Na1": {"Vzz_1e21_V_per_m2": 0.037, "asymmetry": 0.0, "Vzz_axis": "along c", "isotope": "23Na", "quadrupole_coupling_size_MHz": 0.093, "highest_NQR_line_MHz": 0.047}, "Na2": {"Vzz_1e21_V_per_m2": -1.88, "asymmetry": 0.29, "Vzz_axis": "towards a neighbouring O", "isotope": "23Na", "quadrupole_coupling_size_MHz": 4.72, "highest_NQR_line_MHz": 2.39}, "Na3": {"Vzz_1e21_V_per_m2": 0.79, "asymmetry": 0.12, "Vzz_axis": "at 81° to its shortest bond (to O)", "isotope": "23Na", "quadrupole_coupling_size_MHz": 1.98, "highest_NQR_line_MHz": 0.992}, "Pb": {"Vzz_1e21_V_per_m2": -6.87, "asymmetry": 0.0}, "Si": {"Vzz_1e21_V_per_m2": -4.42, "asymmetry": 0.54}, "O1": {"Vzz_1e21_V_per_m2": 8.71, "asymmetry": 0.1, "isotope": "17O", "quadrupole_coupling_size_MHz": 5.39, "highest_NQR_line_MHz": 1.61}, "O2": {"Vzz_1e21_V_per_m2": 7.83, "asymmetry": 0.53, "isotope": "17O", "quadrupole_coupling_size_MHz": 4.85, "highest_NQR_line_MHz": 1.39}, "O3": {"Vzz_1e21_V_per_m2": 3.66, "asymmetry": 0.53, "isotope": "17O", "quadrupole_coupling_size_MHz": 2.26, "highest_NQR_line_MHz": 0.648}}}, "ground_state": {"method": "r²SCAN", "program": "dft", "energy_above_hull_meV_per_atom": 0, "magnetic_order": "none"}, "run_times": {"this_property": ["r²SCAN single point with electric field gradients (33 atoms, 108 k-points): 10 s on 16 vCPUs (Intel Xeon)."]}}